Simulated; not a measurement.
{"formula": "K2Na2Sm4Ta2O13", "space_group": "C2/c", "property": "relaxed structure and formation energy", "method": {"name": "r²SCAN", "program": "our DFT code", "known_error": "On compounds of trivalent lanthanides with 4f in the core in our tests, it missed measured volumes by 1.5% and five formation enthalpies by 0.1 eV per atom on average. Its competing phases and elements may have used any of our builds. Put on one zero, their energies agreed within 0.13 meV per atom in nine of ten, but about one magnetic run in fifty ended in another state."}, "notes": ["A learned potential took the relaxation's first steps, and DFT finished it. No distortion of lower symmetry was looked for, except any that an order of spins or orbitals brings, so the crystal may be unstable against one.", "The values with spin–orbit coupling rest on a further run, with no atom moved. All the others leave it out.", "The hull is built from a list of measured and predicted phases of these elements, in the same method. Most of those were relaxed by a learned potential and then loosely by DFT, which in a few left the potential's cell as it was.", "A label such as Sm1 counts that element's sites, in the structure's order.", "Our list of phases has no other structure of this formula, so none was compared.", "Sm is calculated as trivalent, with its 4f electrons held in the core, so their moment and levels are left out. Its PAW file is pslibrary's, regenerated with an added f projector that was set by agreement with VASP.", "Holding 4f in the core leaves false steps in formation energy from one lanthanide to the next. In our tests against measurement, and relative to La₂O₃, the sesquioxides in plain r²SCAN are bound too weakly by 0.4 eV for each Pr, 0.25 for Nd and 0.1 for Sm, and too strongly by up to 0.1 for Tb to Er and 0.2 for Tm. Gd's and Lu's, with 4f in the valence, are 0.15 and 0.2 too weak on that scale. The steps are smaller in alloys. The energy above the hull mostly cancels these steps. A frozen 4f shell overstates the lanthanides' contraction. In our r²SCAN tests against measured cells, insulators' volumes were typically 2% too large with Pr or Nd and 1 to 2% too small with Dy to Tm, against 0.5% too large with Y, La or Lu. Sm's empty 4f level may really lie below the conduction band, and narrow the gap.", "The gap in r²SCAN is usually too narrow, unless a real 4f level lies inside it.", "Its values with spin–orbit coupling are our DFT code's without it, plus the changes that VASP finds in r²SCAN, since our DFT code can't add it with our PAW files that hold 4f electrons in the core."], "structure": {"cell": {"a": 24.164, "b": 5.672, "c": 11.229, "beta": 116.45}, "sites": [["K", "8f", 0.2492, 0.0523, 0.1324], ["Na", "8f", 0.1593, 0.4631, 0.5236], ["Sm", "8f", 0.0632, 0.0462, 0.9501], ["Sm", "8f", 0.063, 0.4628, 0.6726], ["Ta", "8f", 0.1512, 0.0336, 0.2827], ["O", "4e", 0, 0.7421, 0.25], ["O", "8f", 0.001, 0.2514, 0.4759], ["O", "8f", 0.102, 0.2305, 0.3412], ["O", "8f", 0.1307, 0.1915, 0.6389], ["O", "8f", 0.1324, 0.2719, 0.1406], ["O", "8f", 0.1352, 0.2257, 0.8772], ["O", "8f", 0.2356, 0.0637, 0.376]], "relaxed_in": "r²SCAN", "before_relaxation": {"source": "a measured one from the Crystallography Open Database", "space_group": "C2/c", "cell": {"a": 24.187, "b": 5.68, "c": 11.24, "beta": 116.52}, "sites": [["K", "8f", 0.2492, 0.0515, 0.133], ["Na", "8f", 0.1592, 0.4633, 0.5237], ["Sm", "8f", 0.0629, 0.0438, 0.949], ["Sm", "8f", 0.0628, 0.4652, 0.6733], ["Ta", "8f", 0.151, 0.0334, 0.2823], ["O", "4e", 0, 0.7415, 0.25], ["O", "8f", 0.0012, 0.2511, 0.477], ["O", "8f", 0.1013, 0.2299, 0.3404], ["O", "8f", 0.1311, 0.1904, 0.6386], ["O", "8f", 0.1325, 0.2747, 0.1423], ["O", "8f", 0.1354, 0.2241, 0.8777], ["O", "8f", 0.235, 0.062, 0.3759]]}}, "values": {"formation_energy_eV_per_atom": -3.156, "energy_above_hull_meV_per_atom": 0, "band_gap_eV": 4.63, "gap_is_direct": true, "least_direct_gap_eV": 4.63, "density_g_per_cm3": 6.24, "volume_Å3_per_atom": 14.98, "magnetic_order_without_4f_moments": "none", "formation_energy_with_spin_orbit_eV_per_atom": -3.146, "band_gap_with_spin_orbit_eV": 4.63, "least_direct_gap_with_spin_orbit_eV": 4.63, "dimensions_of_bonding": 3, "is_polar": false, "nearest_neighbours_Å": {"Ta–O": 1.84, "Na–O": 2.27, "Sm–O": 2.35, "K–O": 2.8}, "neighbours": {"K": "10 O at 2.80 to 3.27 Å [2 more O at 3.93 to 3.94 Å]", "Na": "5 O at 2.27 to 2.31 Å [NaO₅ square pyramid]", "Sm1 and Sm2": "7 O at 2.35 to 2.56 Å", "Ta": "5 O at 1.84 to 1.98 Å", "O1 and O2": "4 Sm at 2.35 to 2.40 Å", "O3": "1 Ta at 1.95 Å, 1 Na at 2.31 Å and 2 Sm at 2.42 and 2.43 Å", "O4, O5 and O6": "1 Ta at 1.94 to 1.98 Å, 1 Na at 2.27 to 2.31 Å, 2 Sm at 2.40 to 2.56 Å and 2 K at 3.11 to 3.27 Å", "O7": "1 Ta at 1.84 Å, 1 Na at 2.28 Å and 4 K at 2.80 to 2.93 Å"}, "shortest_distances_of_other_pairs_Å": {"Sm–Ta": 3.38, "K–Na": 3.38, "Na–Sm": 3.42, "K–Ta": 3.47, "Na–Ta": 3.58, "Sm–Sm": 3.61, "K–K": 3.74}, "lowest_mixture_of_other_formulas": [{"formula": "KNaSmTaO5", "space_group": "P4/nmm", "share_of_atoms": 0.783, "formation_energy_eV_per_atom": -2.987, "structure_is_from": "the Materials Project"}, {"formula": "Sm2O3", "space_group": "Ia-3", "share_of_atoms": 0.217, "formation_energy_eV_per_atom": -3.729, "structure_is_from": "the Materials Project"}], "energy_above_that_mixture_meV_per_atom": -7}, "measured": ["Measured at 294 K: a = 24.187 Å, b = 5.680 Å, c = 11.240 Å and β = 116.52° (Jagau et al., Inorganic Chemistry, 2009; COD 4303016). The relaxed volume is 0.3% smaller. In the measured cell, the relaxed fractional coordinates put every atom within 0.03 Å of its measured place.", "Measured: volume 15.02 Å³/atom (294 K, diffraction)."], "notes_on_the_results": {"notes": ["Through its 5 O, Na shares edges with 4 Sm, and corners with 5 Ta. Through its 7 O, each Sm shares edges with 2 Na, 5 Sm and 2 Ta, and corners with 3 Sm. Through its 5 O, Ta shares edges with 4 Sm, and corners with 5 Na. That count leaves out K.", "The formation energy is relative to bcc K, bcc Na, rhombohedral Sm, bcc Ta and O₂ molecules.", "The relaxed crystal is itself among the listed phases, one from the Materials Project, and the Materials Project or the COD lists a sample in its space group.", "No moments survive from a start with parallel spins.", "The band gap is direct, at Γ.", "In VASP's r²SCAN, the gap with spin–orbit coupling is 4.64 eV, against 4.64 eV without it."]}, "run_times": {"relaxation_and_ground_state": ["The learned potential PET-OMat, first guess at the structure, which DFT may not use (46 atoms): 10 s on 4 vCPUs (Intel Xeon).", "Our DFT code, r²SCAN single point, 2 runs (46 atoms): 17 s (16 k-points, spin-polarised) and 28 s (64 k-points) on 16 vCPUs (AMD EPYC).", "Our DFT code, r²SCAN relaxation (46 atoms, 16 k-points, 6 steps): 19 s on 16 vCPUs (AMD EPYC).", "Our DFT code, r²SCAN single point with band energies, 2 runs (46 atoms, 16 k-points): 22 s (bands at 11 k-points) and 29 s (bands at 44 k-points) on 16 vCPUs (AMD EPYC)."]}}